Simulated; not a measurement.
{"formula": "Pd4Sb", "space_group": "I4/m", "property": "surface energy and work function", "of": {"face": "(1 1 0)", "terminations": ["Sb, with Pd at 0.86 Å beneath it as cut", "Pd, with Pd at 0.92 Å and Pd at 1.72 Å beneath it as cut"]}, "method": {"name": "r²SCAN on a slab", "program": "dft", "known_error": "In our r²SCAN tests, work functions were 0.2 eV too low on average and up to 0.7 (37 faces of 16 crystals), and five elements' mean surface energies within 21% of measurement; compounds' are untested."}, "notes": ["The surface stress is rough: in our test on one face of a metal, it went from 0.8 to 1.9 N/m with the mesh and the thickness.", "The cut breaks 32.8 Pd–Sb (2.72 to 2.88 Å) and 21.9 Pd–Pd (2.80 to 2.82 Å) bonds per nm², for the two new faces together.", "The slab's two sides differ, so its energy and stress are their means, and any pair of numbers is in the order of the terminations.", "The slab is bare and stoichiometric. A learned potential (PET-OMat) chose its cut and starting positions, from which r²SCAN relaxed it, with its middle held. A reconstruction may have been missed, and no other thickness was tried.", "The values leave out spin–orbit coupling."], "structure": {"cell": {"a": 6.165, "c": 4.192}, "sites": [["Pd", "8h", 0.1972, 0.394, 0], ["Sb", "2a", 0, 0, 0]], "relaxed_in": "r²SCAN", "starting_structure": "a calculated one, made by putting other elements into a structure from the Materials Project or the Crystallography Open Database and relaxing it with the learned potential PET-OMat", "slab": {"atoms": 20, "thickness_A": 17.4, "surface_cell": {"a": 4.19, "b": 4.84, "gamma": 64.3}}}, "values": {"mean_surface_energy_J_per_m2": 1.38, "work_function_eV": [4.73, 4.76], "mean_tensile_surface_stress_averaged_over_directions_N_per_m": 2.5, "outer_atoms_move_out_from_slab_middle_A": [{"Sb": -0.15}, {"Pd": -0.2}]}, "ground_state": {"method": "r²SCAN", "program": "dft", "energy_above_hull_meV_per_atom": 15, "magnetic_order": "none"}, "notes_on_the_results": {"notes": ["Another cut of this face gives 1.3 J/m².", "The remaining notes are on the crystal's structure and ground state.", "Another structure of this formula, one built by analogy with a form of LiPd₃Sb, in space group P-1, lies 8 meV per atom below the crystal."]}, "run_times": {"this_property": ["The learned potential PET-OMat, first guess at the structure, which DFT may not use (5 atoms): 7 s on 4 vCPUs (Intel Xeon).", "The learned potential PET-OMat, screening and relaxations of candidate slabs, 3 runs (at most 112 atoms): from 46 s (1 face) to 2.7 min (15 faces) on 16 vCPUs (AMD EPYC), summing to 4.3 min.", "r²SCAN relaxation in a fixed cell, 4 runs (cell with vacuum, 4 steps): from 44 s (20 atoms, 81 k-points) to 95 s (25 atoms, 64 k-points) on 16 vCPUs (Intel Xeon), summing to 5.3 min.", "r²SCAN single point, 5 runs: from 29 s (20 atoms, 169 k-points, cell with vacuum) to 1.9 min (25 atoms, 144 k-points, cell with vacuum) on 16 vCPUs, summing to 7.0 min.", "r²SCAN single point, 3 runs (5 atoms): from 78 s (2,535 k-points) to 84 s (2,784 k-points) on 4 vCPUs (Intel Xeon), summing to 4.0 min.", "Together these used 4.7 vCPU-hours.", "These runs were for 4 cuts of its faces together."]}}